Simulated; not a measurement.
{"step": "COOH* → COH* + O*", "face": "Mo(110)", "about": "Part of a network of reactions for the thermal atomic layer deposition of Mo on itself. The slab was cut from the crystal at rev-vdW-DF2's lattice (a = 3.149 Å), and is 6.7 Å thick, with its lowest 50% of atoms held. In rev-vdW-DF2's tests of this slab with Cl, CO and an adatom, a finer k-mesh than the energies' moved an energy of adsorption by up to 0.03 eV (1.5%), a wider cell (where the site was the same) by 0.02 eV (0.8%), and more held layers by 0.02 eV (0.9%), where the percentages are of those energies' mean size. ", "method": "Plane-wave PAW DFT in our DFT code. rev-vdW-DF2 made the structures and vibrations, from starts that learned potentials proposed, and r²SCAN+rVV10, optB88-vdW and RPBE are single points on those structures. optB88-vdW is close kin to rev-vdW-DF2, so their agreement shows little, and RPBE has no dispersion, so it binds large fragments too weakly. A star marks what is adsorbed. Each fragment is alone in its cell on a clean face, where a film that grows is crowded and rough. Energies are electronic, with no zero-point energy unless they say so. The slab is Mo64, with its lowest 32 atoms held, in a cell of 1.12 nm² by 22.5 Å, with a dipole correction. Its k-mesh is 2×2 shifted for structures and 3×3 for energies, which are extrapolated from a Gaussian smearing of 0.2 eV. Each energy had a search for lower electronic states. rev-vdW-DF2's also tested for a magnet, and the other methods have spin only where it found one. Wavenumbers are with the slab held still, so by the reduced mass the stretch of a bond to one of its atoms is too low, by up to about half where that atom is much the lighter. Reactants and products are each at their lowest found, and apart, from runs that aren't among those timed here. Atoms count as bonded within 1.22 times the sum of their covalent radii plus 0.1 Å, and hollows of different stacking aren't told apart.", "search": "The learned potential PET-MAD began 18 scans and 40 guesses with the bonds half made, and refined the lowest, which it also tried at 24 other places. Another learned potential climbed from 32 copies of the lowest tops. DFT tried 2 of the lowest paths, and a lower one may exist. Moves between sites and conformers are taken to be faster than the step. One calculator jumped between all these structures, which is the likely cause of any warning on its trajectory's energy.", "known_errors": ["Against 15 barriers of small molecules on Ru, Rh, Ir and NiAl, derived from measurements (three are those of functionals that match molecular beams, one of them RPBE), the mean absolute error was 0.41 eV (46% of the mean size) in rev-vdW-DF2, 0.50 (55%) in r²SCAN+rVV10, 0.35 (39%) in optB88-vdW and 0.16 (18%) in RPBE. On average rev-vdW-DF2 put the 7 from the gas 0.56 eV (77%) too low, the 5 splittings on the surface 0.29 eV (31%) too low and the 3 recombinations 0.28 eV (22%) too high. In rev-vdW-DF2, 29 differences between them of over 0.2 eV (0.87 on average) were 58% off, and 86% had the right sign. So rev-vdW-DF2 missed our pass mark (0.2 eV and 25%, with differences under 50% off and 85% right in sign). RPBE met it. Trends between faces are barely tested. No measured case had a halogen, a precursor or a large ligand, or was on Mo or a silicide.", "A random 162 steps were searched again on PET-MAD alone, about three times as hard and from another seed. In rev-vdW-DF2 its top was over 0.1 eV lower (about 14% of a typical barrier) in 24, and that much higher in 11. Only 10 of the lower ones were converged saddles that lead to the products, and those were at most 0.5 eV lower.", "As a test of the program alone, VASP made r²SCAN+rVV10 single points on the same structures for 1099 steps of smaller fragments without spin. Its barriers differed from our DFT code's by a mean 0.004 eV (0.6% of their mean size), and by at most 0.03."], "outcome": "The top is a saddle that was converged on DFT's forces, with a negative curvature along its mode. DFT relaxations from its two sides gave the structures before and after it. Those could stop at 0.05 eV/Å, so either may be a shelf and no true minimum.", "top_above_the_reactants_eV": {"rev-vdW-DF2": 0.31, "r²SCAN+rVV10": 0.38, "optB88-vdW": 0.29, "RPBE": 0.34, "range": "0.09 eV, 27% of their mean size (0.09 eV without RPBE)"}, "reaction_energy_eV": {"rev-vdW-DF2": -1.47, "r²SCAN+rVV10": -1.51, "optB88-vdW": -1.5, "RPBE": -1.48, "range": "0.04 eV, 3% of their mean size (0.04 eV without RPBE)", "signs": "agree"}, "rates": {"about": "By transition-state theory, at kT/h over the highest in free energy of the top and the two sides, with no tunnelling, diffusion or count of equivalent paths. Where two fragments meet, a constant is per site, and is to be multiplied by both coverages. The adsorbate's atoms vibrate harmonically on a rigid slab, with imaginary modes and those under 50 cm⁻¹ raised to that, which understates the entropy of what is loosely bound.", "°C": [200, 300, 400], "forward": {"rev-vdW-DF2_zero_point_change_to_the_top_eV": -0.07, "rev-vdW-DF2_prefactor_over_the_top_at_300_°C_per_s": "8.3e+12", "log10_rate_constant_per_s": {"rev-vdW-DF2": [10.2, 10.8, 11.1], "r²SCAN+rVV10": [9.5, 10.2, 10.6], "optB88-vdW": [10.4, 10.9, 11.3], "RPBE": [9.9, 10.5, 10.9], "range": [0.9, 0.7, 0.7], "range_without_RPBE": [0.9, 0.7, 0.7]}}, "backward": {"rev-vdW-DF2_zero_point_change_to_the_top_eV": -0.02, "rev-vdW-DF2_prefactor_over_the_top_at_300_°C_per_s": "6.2e+12", "log10_rate_constant_per_s": {"rev-vdW-DF2": [-6.0, -2.7, -0.4], "r²SCAN+rVV10": [-7.2, -3.7, -1.2], "optB88-vdW": [-6.2, -2.9, -0.5], "RPBE": [-6.5, -3.1, -0.7], "range": [1.2, 1.0, 0.8], "range_without_RPBE": [1.2, 1.0, 0.8]}}}, "in_rev-vdW-DF2": {"apart": {"COOH*": "O to 3 Mo; C to 3 Mo", "COH*": "C to 4 Mo", "O*": "O to 3 Mo"}, "along_the_path": {"before": {"eV_against_the_top_on_the_structures_mesh": -0.37, "parting_O1–C2_Å": 1.37, "bonded": "O to 3 Mo; C to 3 Mo"}, "top": {"eV_against_the_top_on_the_structures_mesh": 0.0, "parting_O1–C2_Å": 1.67, "bonded": "O to 3 Mo; C to 3 Mo"}, "after": {"eV_against_the_top_on_the_structures_mesh": -1.8, "parting_O1–C2_Å": 3.35, "bonded": "O to 3 Mo; C to 4 Mo"}}, "at_the_top": {"bonds_to_the_slab_Å": {"O1–Mo(s)": [2.09, 2.1, 2.3], "C2–Mo(s)": [2.13, 2.15, 2.6]}, "own_bonds_Å": {"O1–C2": 1.67, "C2–O3": 1.34, "O3–H4": 0.98}, "bader_charge_e": -1.27, "bader_charges_e": {"O1": -0.99, "C2": 0.25, "O3": -1.1, "H4": 0.57}, "work_function_eV": {"clean": 4.84, "with_it": 4.66}, "d_band_centre_of_the_bonded_atoms_when_clean_eV": -0.21, "largest_move_of_a_slab_atom_Å": 0.1, "wavenumbers_cm-1": "371i 120 181 215 241 309 361 394 562 1125 1243 3559", "structure_Å": "O1 0.00 0.00 1.38; C2 -1.01 1.31 1.59; O3 -1.08 1.52 2.91; H4 -1.93 1.21 3.26; Mo(s) 1.38 -0.82 0.03; Mo(s) 0.42 1.84 0.08; Mo(s) -1.45 -0.77 0.09; Mo(s) -2.40 1.78 0.05"}}, "run_times": ["a search for a fragment's poses with the learned potential PET-MAD (68 atoms): 92 s on 16 vCPUs (AMD EPYC).", "a search for a step's saddles with the learned potential PET-MAD (68 atoms): 676 s on 16 vCPUs (AMD EPYC).", "rev-vdW-DF2 search for a saddle and its ends in our DFT code, with the learned potential PET-MAD choosing the steps (68 atoms): 738 s on 16 vCPUs (AMD EPYC).", "rev-vdW-DF2 relaxation of a slab in our DFT code (64 atoms): 29 s on 16 vCPUs (AMD EPYC).", "rev-vdW-DF2 single point on a slab in our DFT code, with a search for lower electronic states, 3 runs (64 to 68 atoms): 19 to 387 s each on 16 vCPUs (AMD EPYC).", "r²SCAN+rVV10 single point on a slab in our DFT code, with a search for lower electronic states, 2 runs (64 to 68 atoms): 123 to 168 s each on 16 vCPUs (AMD EPYC).", "optB88-vdW single point on a slab in our DFT code, with a search for lower electronic states, 2 runs (64 to 68 atoms): 37 to 69 s each on 16 vCPUs (AMD EPYC).", "RPBE single point on a slab in our DFT code, with a search for lower electronic states, 2 runs (64 to 68 atoms): 32 to 40 s each on 16 vCPUs (AMD EPYC).", "searches for saddles and their ends with a learned potential, and not DFT (68 atoms): 15 s on one shared H100.", "rev-vdW-DF2 force constants of an adsorbate by finite differences in our DFT code (68 atoms): 427 s on 16 vCPUs (AMD EPYC)."]}